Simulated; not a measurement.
{"formula": "NaTi2O4", "space_group": "Pnma", "property": "Bader charges", "method": {"name": "r²SCAN+U (U = 1.4 eV on Ti), with Bader's analysis of the density", "program": "our DFT code", "known_error": "In our tests on over 100 crystals, our DFT code's and VASP's mean charges of an element differed by 0.01 e in the median, and by about 0.3 e at most, in perchlorates, where our DFT code's match a calculation with all the electrons."}, "notes": ["A Bader charge is not an oxidation state: in a salt it's usually smaller, and in an alloy it also counts how the atoms share the space.", "Our own script averages the atoms' charges, and gives any maximum of the density on a bond between two like atoms of a non-metal or metalloid to those atoms.", "Electrons between the atoms, as in an electride, count as an atom's unless the density has a maximum there.", "The remaining notes are on the crystal's structure and ground state.", "A real form can lie above another if it is made at high pressure or temperature. DFT can also misrank two forms, as r²SCAN puts rutile above anatase, and hcp Co above bcc.", "r²SCAN+U can choose the wrong magnetic order, or give one to a crystal that really has none.", "A U can give moments to a compound with one d electron that really has none, as it does the metal SrVO₃, and VO₂, whose ions really pair."], "caution": "The crystal's structure or ground state is in some doubt; see the notes after the results.", "structure": {"cell": {"a": 9.263, "b": 2.957, "c": 10.755}, "sites": [["Na", "4c", 0.2442, 0.25, 0.1519], ["Ti", "4c", 0.0665, 0.25, 0.3894], ["Ti", "4c", 0.0808, 0.25, 0.8953], ["O", "4c", 0.0792, 0.25, 0.5697], ["O", "4c", 0.2888, 0.25, 0.8486], ["O", "4c", 0.3878, 0.25, 0.5215], ["O", "4c", 0.4797, 0.25, 0.2806]], "relaxed_in": "r²SCAN+U (U = 1.4 eV on Ti)", "starting_structure": "a measured one from the Crystallography Open Database"}, "values": {"mean_charges_e": {"Na": 0.88, "Ti": 2.22, "O": -1.33}, "mean_basin_volumes_Å3": {"Na": 7.5, "Ti": 7.4, "O": 12.8}}, "ground_state": {"method": "r²SCAN+U", "program": "our DFT code", "energy_above_hull_meV_per_atom": 7, "magnetic_order": "ferromagnetic", "kind_of_order_is_decided_in_this_method": false}, "notes_on_the_results": {"notes": ["The remaining notes are on the crystal's structure and ground state.", "The crystal lies 7 meV per atom above another structure of this formula, one from the Materials Project in space group P2_1/c, which starts out like this one and relaxes to a lower minimum.", "The magnetic order is undecided, since the lowest states are too close to rank with confidence.", "The ground state's Fermi level lies about 1.0 eV above a gap of about 2.3 eV, with 4 electrons between them for every 28 atoms.", "The crystal comes out as a metal with its U, which suits insulators: a U favours moments, and an order of charges or orbitals that would open a gap can be missed."]}, "run_times": {"this_property": ["Our DFT code, r²SCAN+U single point with Bader charges (28 atoms, 336 k-points, spin-polarised): 81 s on 16 vCPUs (AMD EPYC)."]}}